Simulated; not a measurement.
{"formula": "LaMg2GaSi", "space_group": "I4mm", "property": "orbital make-up of the electronic states", "method": {"name": "r²SCAN, with Löwdin's projections of the states", "program": "our DFT code", "known_error": "In our tests on 61 crystals, our DFT code and VASP agreed within 0.05 eV on a centre and 1 point on a share nine times in ten, but another choice of orbitals often changes a share by 10 to 60% of itself, and typically moves a centre by 0.1 eV, or by 0.3 for an early metal's d and 0.7 for a metal's p."}, "notes": ["Our DFT code projects the states on free atoms' orbitals, made orthogonal by Löwdin's method, and our own script averages over energy, so counts and shares are approximate.", "A shell's centre is the mean energy of the middle 80% of its filled states, over all its element's atoms, and its marks are the means around their 10% and 90% points. Its count includes its share of the bonds, so a formally empty shell has one too.", "Energies are from the Fermi level, and states are counted down to −12 eV, or −17 for La 5d, Ga 4s, Ga 4p and Si 3p. A shell may have gaps between its marks, so its centre is a mean and needn't be a level. Weight in a distant band can pull a mark far out, and the centre too.", "Densities of states are of both spins, and are converged to about 5%, except beside narrow peaks and in dips. Those at the Fermi level are averaged over about 0.1 eV, so beside a steep edge they take in its tail.", "The rest of the states lies in shells that aren't named, such as most elements' outer s, or in no orbital, as between the atoms. Most metals' empty p shells aren't projected on, so their neighbours' counts and shares take in part of that weight.", "The d shell of La is wide enough to take in part of the neighbours' states, so its weight in the filled states and at the Fermi level can be too high.", "The f shell of La is empty in the free atom, so its count is mixed in from other states, and its weight in the filled states and at the Fermi level depends much on the projection."], "caution": "The crystal's structure or ground state is in some doubt; see the notes after the results.", "structure": {"cell": {"a": 4.388, "c": 11.523}, "sites": [["La", "2a", 0, 0, 0], ["Mg", "4b", 0, 0.5, 0.2461], ["Ga", "2a", 0, 0, 0.3889], ["Si", "2a", 0, 0, 0.601]], "relaxed_in": "r²SCAN", "starting_structure": "a calculated one from the Open Quantum Materials Database"}, "values": {"filled_shells": {"La 5d": {"electrons_per_atom": 2.3, "centre_eV": -2.12, "lower_mark_eV": -6.7, "upper_mark_eV": -0.3}, "La 4f": {"electrons_per_atom": 0.1, "centre_eV": -1.57, "lower_mark_eV": -4.5, "upper_mark_eV": -0.2}, "Ga 4s": {"electrons_per_atom": 1.3, "centre_eV": -6.66, "lower_mark_eV": -8.7, "upper_mark_eV": -2.8}, "Ga 4p": {"electrons_per_atom": 2.9, "centre_eV": -2.27, "lower_mark_eV": -5.5, "upper_mark_eV": -0.6}, "Si 3p": {"electrons_per_atom": 3.5, "centre_eV": -2.66, "lower_mark_eV": -5.1, "upper_mark_eV": -1.3}}, "states_at_the_fermi_level_per_eV_per_atom": 0.4, "mean_states_per_eV_per_atom_in_ranges_from_the_fermi_level": {"−1.5 to 0 eV": 0.37, "−0.3 to 0 eV": 0.4, "0 to 0.3 eV": 0.47, "0 to 1.5 eV": 0.45}, "shares_at_the_fermi_level_percent": {"La 5d": 42, "Ga 4p": 20, "Si 3p": 11, "La 4f": 5, "Ga 4s": 4, "the rest": 18}, "states_at_the_fermi_level_per_eV_per_atom_of_its_element": {"La 5d": 0.84, "La 4f": 0.098, "Ga 4s": 0.075, "Ga 4p": 0.39, "Si 3p": 0.23}}, "ground_state": {"method": "r²SCAN", "program": "our DFT code", "energy_above_hull_meV_per_atom": 15, "magnetic_order": "ferromagnetic"}, "notes_on_the_results": {"notes": ["Within 1.5 eV of the Fermi level the density of states, per eV and atom and averaged over about 0.1 eV, is highest (0.86) at the upper end of that range. Within 1.5 eV of the Fermi level it is lowest (0.30) at −0.75 eV.", "The remaining notes are on the crystal's structure and ground state.", "DFT often gives a metal weak moments that the real one lacks, so this one's may not be real."]}, "run_times": {"this_property": ["Our DFT code, r²SCAN single point with density of states, 2 runs (5 atoms, 9×9×9 k-mesh, 16×16×16 k-mesh for the density of states, spin-polarised): 41 s each on 16 vCPUs (AMD EPYC)."]}}